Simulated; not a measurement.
{"formula": "Na2Ce2NpS6", "space_group": "C2/m", "property": "band gap", "method": {"name": "HSE06, without phonons or spin–orbit coupling", "program": "dft", "known_error": "We have no test on such magnets, and in our tests on four magnetic dioxides of actinides HSE06 missed the measured gap by 0.3 eV on average."}, "notes": ["The least direct gap is taken within one spin.", "HSE06 with spin–orbit coupling isn't set up here for magnets.", "Spin–orbit coupling, which is left out, splits a partly filled f shell, and may change this gap markedly.", "Coordinates of k are in the reciprocal axes of the conventional cell.", "The remaining notes are on the crystal's structure and ground state.", "r²SCAN leaves the 4f electron of trivalent Ce at the Fermi level, which can make an insulator a metal. A partly filled 4f shell has several states in r²SCAN, and a calculation can end in one that is up to 0.1 eV per atom above the lowest.", "A partly filled 5f shell has several states in r²SCAN, and a calculation can end in one that is up to 0.1 eV per atom above the lowest, with another gap and another ranking of the magnetic orders.", "The ground state's moments on neptunium are the spins alone, without the orbital moments that spin–orbit coupling brings. The real moments on neptunium, and their order, may be quite different, or they may vanish.", "r²SCAN puts the filled 5f levels of neptunium too high and the empty ones too low, so the real gap may be much wider than r²SCAN's.", "The ground state's two gaps alone don't show whether spin–orbit coupling has inverted the bands.", "r²SCAN+rVV10 can choose the wrong magnetic order, or give one to a crystal that really has none."], "caution": "The crystal's structure or ground state is in some doubt; see the notes after the results.", "structure": {"cell": {"a": 7.173, "b": 12.292, "c": 6.889, "beta": 110.09}, "sites": [["Na", "4g", 0, 0.1693, 0], ["Ce", "4h", 0, 0.3354, 0.5], ["Np", "2c", 0, 0, 0.5], ["S", "4i", 0.2374, 0, 0.2705], ["S", "8j", 0.2338, 0.1632, 0.7281]], "relaxed_in": "r²SCAN+rVV10", "starting_structure": "a calculated one from the Alexandria database"}, "values": {"band_gap_eV": 2.26, "gap_type": "indirect", "valence_top_at": "Γ", "conduction_bottom_at": "zone-boundary point k = (0, 1, 0.5)", "least_direct_gap_eV": 2.3, "least_direct_gap_at": "zone-boundary point k = (0, 1, 0.5)", "band_gap_with_spin_orbit_eV": null}, "ground_state": {"method": "r²SCAN+rVV10", "program": "dft", "energy_above_hull_meV_per_atom": 63, "band_gap_eV": 0.13, "band_gap_with_spin_orbit_eV": 0.08, "magnetic_order": "ferromagnetic", "kind_of_order_is_decided_in_this_method": false}, "notes_on_the_results": {"notes": ["Both edges belong to the majority spin.", "The remaining notes are on the crystal's structure and ground state.", "The magnetic order is undecided, since the lowest states are too close to rank with confidence."]}, "run_times": {"this_property": ["HSE06 single point with band energies, 2 runs (11 atoms, 3×3×3 k-mesh, bands at 9 k-points, spin-polarised): 4.9 to 5.0 min each on 16 vCPUs.", "PBEsol+U single point, 2 runs (11 atoms, 12 k-points, spin-polarised): 18 s to 2.2 min each on 4 vCPUs (Intel Xeon).", "PBEsol+U search for the lowest filling of the orbitals (11 atoms, 12 k-points, spin-polarised, light settings): 2.2 min on 4 vCPUs (Intel Xeon).", "Together these used 2.9 vCPU-hours."]}}